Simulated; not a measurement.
{"formula": "TaI2Cl2", "space_group": "Immm", "property": "dielectric response", "method": {"name": "r²SCAN perturbation theory for the field, and r²SCAN+rVV10 finite displacements for the vibrations, at 0 K", "program": "dft", "known_error": "In our tests against measurements, in r²SCAN, electronic permittivities over 5, in transition metals' compounds, were typically 16% too high (12 crystals), and static ones under 20 in those compounds were 13% off (10, mostly measured at room temperature)."}, "notes": ["In our tests on crystals that have gaps under 1.5 eV and no Pb or Bi, the electronic permittivity was up to 40% off.", "The indices and the reflectance, at normal incidence, hold well below the gap and above the vibrations, and the polarisability is by Clausius and Mossotti's relation. A single permittivity is a mean over directions, and the single index and the reflectance follow from the mean electronic permittivity. The principal indices are listed lowest first, and the birefringence is their spread.", "Tensors have x along a and y in the plane of a and b, and a Born tensor is that of the atom at its site's listed position, with a row for each direction of the field. An element's sites are numbered in the structure's order.", "The listed frequencies are harmonic, at Γ and transverse, with each degenerate set given once. Stability away from Γ wasn't calculated.", "The values leave out spin–orbit coupling.", "The remaining notes are on the crystal's structure and ground state.", "The gap of a halide in r²SCAN+rVV10 is typically 25 to 35% too narrow, by our tests."], "caution": "Some of these results are doubtful; see the notes after them.", "structure": {"cell": {"a": 7.503, "b": 8.182, "c": 9.816}, "sites": [["Ta", "4e", 0.208, 0, 0], ["I", "4i", 0, 0, 0.231], ["I", "4j", 0.5, 0, 0.1936], ["Cl", "8n", 0.23, 0.2826, 0]], "relaxed_in": "r²SCAN+rVV10", "starting_structure": "a calculated one from the Materials Project"}, "values": {"static_permittivity": 7.4, "electronic_permittivity": 5.27, "ionic_permittivity": 2.14, "refractive_index": 2.29, "principal_refractive_indices": [2.097, 2.167, 2.59], "birefringence": 0.493, "reflectance_below_the_gap": 0.154, "electronic_polarisability_Å3_per_formula_unit": 21.1, "static_permittivity_tensor": [[11.0, 0, 0], [0, 5.52, 0], [0, 0, 5.67]], "electronic_permittivity_tensor": [[6.71, 0, 0], [0, 4.4, 0], [0, 0, 4.69]], "born_charges_e": [{"site": "Ta", "mean": 3.53, "tensor": [[3.72, 0, 0], [0, 4.21, 0], [0, 0, 2.65]]}, {"site": "I1", "mean": -0.32, "tensor": [[-0.48, 0, 0], [0, 0.35, 0], [0, 0, -0.84]]}, {"site": "I2", "mean": -0.76, "tensor": [[-1.63, 0, 0], [0, -0.08, 0], [0, 0, -0.56]]}, {"site": "Cl", "mean": -1.22, "tensor": [[-0.8, -0.19, 0], [-0.18, -2.24, 0], [0, 0, -0.62]]}], "infrared_active_frequencies_cm-1": [62, 95, 101, 117, 130, 138, 142, 159, 203, 343, 344], "permittivity_that_each_adds": [0.01, 1.32, 0.0, 0.05, 0.19, 0.0, 0.11, 0.0, 0.09, 0.36, 0.01], "other_optical_frequencies_cm-1": [43, 66, 67, 82, 93, 99, 122, 130, 130, 132, 148, 149, 168, 176, 329, 351], "highest_polar_longitudinal_frequency_cm-1": 382}, "ground_state": {"method": "r²SCAN+rVV10", "program": "dft", "energy_above_hull_meV_per_atom": 0, "magnetic_order": "none"}, "notes_on_the_results": {"notes": ["The least direct gap is only 1.36 eV in r²SCAN+rVV10, whose gaps are usually too narrow, so the electronic permittivity and the figures that grow with it may be too large. In our tests r²SCAN's ε∞ was 7% above measurement in GaAs, but 29% in Cu₂O, whose band edge has d states.", "Of the 2.14 that the ions add to the mean permittivity, 1.32 comes from the vibration at 95 cm⁻¹ (kinetic energy 61% Cl and 35% Ta), 0.36 from that at 343 cm⁻¹ (75% Cl and 25% Ta) and 0.19 from that at 130 cm⁻¹ (84% Cl). The polar vibrations' mean frequency, weighted by what each adds and taken over inverse squares, is 111 cm⁻¹.", "The lowest optical vibration's kinetic energy is 77% I and 23% Cl, and the highest one's 99% Cl.", "The structure's symmetry forbids piezoelectricity."]}, "run_times": {"this_property": ["r²SCAN+rVV10 finite-difference Γ-point phonons with their ground state (10 atoms, 96 k-points): 39 s on 16 vCPUs (AMD EPYC).", "r²SCAN DFPT permittivity and Born charges with their ground state (10 atoms, 96 k-points, further k-points of its own for the field's response): 16 s on 16 vCPUs (Intel Xeon).", "Together these used 15 vCPU-minutes."]}}